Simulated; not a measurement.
{"series": "Loss of hmds from In(hmds)Z2 as a radical, in the gas", "what_changes": "the ligand Z, which stays", "about": "These values are gathered from the members' own records, and the series may have further members that aren't given here. A pair of members is compared in the methods that have both. The methods disagree on it if two put it in opposite orders, each by more than any stated margin, and it's otherwise too close to tell if one is within that margin. Signs are counted likewise. A percentage is null where the mean size is within the margin. Agreement between methods doesn't show that they're right.", "quantities": [{"quantity": "the reaction's enthalpy at 298 K, in kJ/mol", "methods_and_checks": ["Single points, in Gaussian bases, on PBE0-D3(BJ) structures, with shared vibrational and spin–orbit terms. CCSD(T) is in a triple-zeta basis, with MP2's correction to quadruple zeta. A member may never have been made. The check that follows covers only the members that are marked as within it. On 36 measured main-group bond enthalpies (nearly all to H, halogens or alkyls, and none of them to Ga or In), ωB97M-V is off by a mean of 10 kJ/mol (3.1%), and passes the marks that were set beforehand."], "members": [{"member": "InH2(hmds) (Z = H)", "ωB97M-V": 346.0, "PBE0-D3(BJ)": 329.8, "r²SCAN-D4": 317.3, "ωB97M(2)": 354.1, "CCSD(T)": 354.7}, {"member": "InMe2(hmds) (Z = Me)", "ωB97M-V": 353.4, "PBE0-D3(BJ)": 335.5, "r²SCAN-D4": 322.9, "ωB97M(2)": 359.7, "CCSD(T)": 360.8}, {"member": "InEt2(hmds) (Z = Et)", "ωB97M-V": 359.7, "PBE0-D3(BJ)": 340.4, "r²SCAN-D4": 326.6, "ωB97M(2)": 364.0, "CCSD(T)": 364.6}, {"member": "InCl2(hmds) (Z = Cl)", "ωB97M-V": 326.0, "PBE0-D3(BJ)": 308.7, "r²SCAN-D4": 295.8, "ωB97M(2)": 334.1, "CCSD(T)": 332.8}, {"member": "In(hmds)3 (Z = hmds, bis(trimethylsilyl)amido)", "ωB97M-V": 357.4, "PBE0-D3(BJ)": 339.0, "r²SCAN-D4": 314.0, "ωB97M(2)": 352.7}], "agreement": {"margin": 4.0, "all methods": {"on_each_member's_sign": {"agree": 5, "disagree": 0}, "on_each_pair's_order": {"agree": 6, "disagree": 0, "too_close_to_tell": 4}}, "PBE0-D3(BJ) against ωB97M-V": {"on_each_member's_sign": {"agree": 5, "disagree": 0}, "on_each_pair's_order": {"agree": 8, "disagree": 0, "too_close_to_tell": 2}, "mean_difference": -17.8, "mean_absolute_difference_as_percent_of_the_mean_size": 5.1, "mean_absolute_difference_in_changes_between_members_as_percent_of_their_mean_size": 9.3}, "r²SCAN-D4 against ωB97M-V": {"on_each_member's_sign": {"agree": 5, "disagree": 0}, "on_each_pair's_order": {"agree": 6, "disagree": 0, "too_close_to_tell": 4}, "mean_difference": -33.2, "mean_absolute_difference_as_percent_of_the_mean_size": 9.5, "mean_absolute_difference_in_changes_between_members_as_percent_of_their_mean_size": 41.0}, "ωB97M(2) against ωB97M-V": {"on_each_member's_sign": {"agree": 5, "disagree": 0}, "on_each_pair's_order": {"agree": 7, "disagree": 0, "too_close_to_tell": 3}, "mean_difference": 4.42, "mean_absolute_difference_as_percent_of_the_mean_size": 1.8, "mean_absolute_difference_in_changes_between_members_as_percent_of_their_mean_size": 37.3}, "CCSD(T) against ωB97M-V": {"on_each_member's_sign": {"agree": 4, "disagree": 0}, "on_each_pair's_order": {"agree": 5, "disagree": 0, "too_close_to_tell": 1}, "mean_difference": 6.95, "mean_absolute_difference_as_percent_of_the_mean_size": 2.0, "mean_absolute_difference_in_changes_between_members_as_percent_of_their_mean_size": 11.1}}}, {"quantity": "the length of the bond that breaks, in Å", "methods_and_checks": ["Relaxed in PBE0-D3(BJ), in the DFT code. On 33 measured gas-phase bond lengths, PBE0-D3(BJ) is off by a mean of 0.009 Å (0.5%), and passes the marks that were set beforehand."], "members": [{"member": "InH2(hmds) (Z = H)", "PBE0-D3(BJ)": 2.057}, {"member": "InMe2(hmds) (Z = Me)", "PBE0-D3(BJ)": 2.087}, {"member": "InEt2(hmds) (Z = Et)", "PBE0-D3(BJ)": 2.107}, {"member": "InCl2(hmds) (Z = Cl)", "PBE0-D3(BJ)": 2.017}, {"member": "In(hmds)3 (Z = hmds, bis(trimethylsilyl)amido)", "PBE0-D3(BJ)": 2.057}]}]}